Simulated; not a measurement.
{"guest": "H", "face": "IrSi(011)", "about": "H in place of Ir, from the face inwards. That bears on whether it gathers at the face of a growing film of IrSi, or is buried in it. The face was cut from the crystal with a = 5.56, b = 3.29, c = 6.27 Å, with Si outermost.", "method": "Plane-wave PAW DFT in VASP 6.6.1, with its usual datasets at 450 eV. rev-vdW-DF2 made the structures, from the proposals of the learned potential PET-MAD. RPBE, BEEF-vdW and r²SCAN+rVV10 are single points on those, with all lengths scaled to each one's own lattice. The face is an ideal one, in a small cell with no other defect, and energies are electronic unless they say otherwise. The slab is Ir32Si32, 10.3 Å thick with its lowest 20 atoms held, in a cell of 0.79 nm² by 24.1 Å. Its k-mesh is 3×3 for structures and 4×4 shifted for energies, which are extrapolated from a Gaussian smearing of 0.2 eV, and have a dipole correction. The slab's runs have no spin, and each state was tested for a magnet from one start in rev-vdW-DF2. Against rev-vdW-DF2's, lengths are +0.6% in RPBE, +0.3% in BEEF-vdW, -0.5% in r²SCAN+rVV10. The guest is counted from ½ H2, in the gas, and the atom that it replaces from solid Ir, which needn't be in equilibrium with this compound.", "search": "One Ir atom was replaced in each of 3 of its planes. At each site, PET-MAD relaxed 32 starts up to 1.5 Å off the site, and DFT the lowest one or two that stayed within 2.4 Å of it and left the other atoms on theirs. Any structure in which whole planes of the film had slid was set aside, even if lower, since these values are for the unfaulted film. The guest may be lower between the atoms, on top of the face, or where a neighbour has filled the site, none of which is sought here, and nor is any barrier.", "known_errors": ["Our check against measurements, mostly quoted ones, had only lone atoms in pure metals, with no halogen and only two on a lattice site. It added the interstitials' zero-point energies. For the deepest H's energy against the enthalpy of solution in the bulk, in 14 cases (H), rev-vdW-DF2 was off by a mean 0.11 eV (24% of their mean size), and by 21% in the changes between them, which met our mark. The first figure is 42% in RPBE, 52% in BEEF-vdW and 23% in r²SCAN+rVV10. For the face's state against the deepest, beside the enthalpy of segregation, in 15 cases (C, S, Si and H), rev-vdW-DF2 was off by a mean 0.29 eV (23% of their mean size), and by 56% in the changes between them, which missed our mark. The first figure is 25% in RPBE, 25% in BEEF-vdW and 30% in r²SCAN+rVV10. Those on a lattice site were off by 0.70 eV (50%) and 0.75 eV (79%), against measurements that we had marked beforehand as weak.", "In random samples, the differences between a case's states and tops moved by a mean 0.01 eV (1% of their mean size) and at most 0.10 eV, in 174 cases, with two more k-points each way in rev-vdW-DF2. Lone atoms' formation energies then moved by a mean 0.01 eV (1% of their mean size) and at most 0.14 eV, in 171 cases. The Bader charges' grid wasn't tested.", "Our DFT code, a second code with its own datasets, differed on the energies between states and tops by a mean 0.02 eV (1% of their mean size) and at most 0.14 eV, in 122 cases, and in r²SCAN+rVV10 by a mean 0.02 eV (1% of their mean size) and at most 0.15 eV, in 122 cases. It didn't repeat the formation energies.", "On lattice sites, a larger slab moved those differences in rev-vdW-DF2 by a mean 0.11 eV (13% of their mean size) and at most 0.53 eV, in 18 cases, and the formation energies by a mean 0.09 eV (5% of their mean size) and at most 0.59 eV, in 20 cases.", "Between the atoms, a larger slab moved those differences in rev-vdW-DF2 by a mean 0.08 eV (4% of their mean size) and at most 0.37 eV, in 9 cases, and the formation energies by a mean 0.05 eV (4% of their mean size) and at most 0.20 eV, in 9 cases.", "With three times the starts, on the same potential, 1 of 119 states and 1 of 15 tops were new or over 0.05 eV lower."], "sites": [{"site_under_the_outermost_atoms_Å": 0.6, "the_guest_lies": "at the side of the vacancy, whose own cost these energies include", "formation_energy_eV": {"rev-vdW-DF2": 1.57, "RPBE": 1.86, "BEEF-vdW": 1.99, "r²SCAN+rVV10": 1.82, "range": "0.42 eV, 23% of their mean size", "signs": "agree"}, "energy_over_that_at_3.5_Å_eV": {"rev-vdW-DF2": 0.05, "RPBE": 0.24, "BEEF-vdW": 0.1, "r²SCAN+rVV10": 0.18, "range": "0.19 eV, 133% of their mean size", "signs": "agree"}, "in_rev-vdW-DF2": {"move_off_the_site_Å": 1.14, "height_over_the_clean_face's_outermost_atoms_Å": -0.57, "nearest_neighbours_Å": {"Ir": [1.66], "Si": [1.98]}, "bader_charge_e": -0.15, "largest_move_of_a_film_atom_Å": 0.6, "it_and_its_neighbours_Å": "H 0.00 0.00 -0.57; Ir -1.10 -1.23 -0.70; Si 1.07 -1.34 0.43"}}, {"site_under_the_outermost_atoms_Å": 0.8, "the_guest_lies": "at the side of the vacancy, whose own cost these energies include", "formation_energy_eV": {"rev-vdW-DF2": 1.06, "RPBE": 1.33, "BEEF-vdW": 1.46, "r²SCAN+rVV10": 1.24, "range": "0.40 eV, 31% of their mean size", "signs": "agree"}, "energy_over_that_at_3.5_Å_eV": {"rev-vdW-DF2": -0.46, "RPBE": -0.29, "BEEF-vdW": -0.43, "r²SCAN+rVV10": -0.39, "range": "0.17 eV, 43% of their mean size", "signs": "agree"}, "in_rev-vdW-DF2": {"move_off_the_site_Å": 1.91, "height_over_the_clean_face's_outermost_atoms_Å": 0.39, "nearest_neighbours_Å": {"Ir": [1.63]}, "bader_charge_e": -0.09, "largest_move_of_a_film_atom_Å": 0.26, "it_and_its_neighbours_Å": "H 0.00 0.00 0.39; Ir 0.87 1.10 -0.44"}}, {"site_under_the_outermost_atoms_Å": 3.5, "the_guest_lies": "at the side of the vacancy, whose own cost these energies include", "formation_energy_eV": {"rev-vdW-DF2": 1.52, "RPBE": 1.62, "BEEF-vdW": 1.89, "r²SCAN+rVV10": 1.64, "range": "0.37 eV, 22% of their mean size", "signs": "agree"}, "in_rev-vdW-DF2": {"move_off_the_site_Å": 1.28, "height_over_the_clean_face's_outermost_atoms_Å": -3.72, "nearest_neighbours_Å": {"Ir": [1.66], "Si": [1.91]}, "bader_charge_e": -0.19, "largest_move_of_a_film_atom_Å": 0.53, "it_and_its_neighbours_Å": "H 0.00 0.00 -3.72; Ir -1.11 -1.23 -3.66; Si 1.19 -1.22 -4.56"}}], "doubts": ["Some of these results are doubtful; see the notes after them."], "notes_on_the_results": {"doubts": ["The state at 0.6 Å isn't the lowest that was found. A structure with the guest over 2.4 Å from the site lies 0.87 eV lower, in rev-vdW-DF2 on the structures' mesh, and such structures weren't sought for themselves.", "The state at 0.8 Å isn't the lowest that was found. A structure with the guest over 2.4 Å from the site lies 0.21 eV lower, in rev-vdW-DF2 on the structures' mesh, and such structures weren't sought for themselves."]}, "run_times": ["rev-vdW-DF2 single points on a crystal at several volumes in VASP, 2 runs (1 to 8 atoms): 359 to 931 s each on 16 vCPUs (AMD EPYC).", "RPBE single points on a crystal at several volumes in VASP, 2 runs (1 to 8 atoms): 35 to 225 s each on 16 vCPUs (AMD EPYC).", "BEEF-vdW single points on a crystal at several volumes in VASP, 2 runs (1 to 8 atoms): 226 to 875 s each on 16 vCPUs (AMD EPYC, Intel Xeon).", "r²SCAN+rVV10 single points on a crystal at several volumes in VASP, 2 runs (1 to 8 atoms): 80 to 589 s each on 16 vCPUs (AMD EPYC).", "a search with the learned potential PET-MAD, 4 runs (64 atoms): 61 to 78 s each on 16 vCPUs (AMD EPYC).", "rev-vdW-DF2 relaxation of a slab in VASP, with the learned potential PET-MAD choosing the steps, 8 runs (64 atoms): 678 to 3,144 s each on 16 vCPUs (AMD EPYC).", "rev-vdW-DF2 single point on a slab in VASP, with Bader's charges by critic2, 4 runs (64 atoms): 504 to 665 s each on 16 vCPUs (AMD EPYC).", "RPBE, BEEF-vdW and r²SCAN+rVV10 single points on a slab in VASP, 4 runs (64 atoms): 1,729 to 2,066 s each on 16 vCPUs (AMD EPYC, Intel Xeon).", "rev-vdW-DF2 test for spin in VASP, 4 runs (64 atoms): 994 to 1,241 s each on 16 vCPUs (AMD EPYC).", "rev-vdW-DF2 relaxation of a molecule, and its single points in four functionals, in VASP (2 atoms): 132 s on 16 vCPUs (AMD EPYC)."]}